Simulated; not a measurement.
{"formula": "KCoRuCl6", "space_group": "C2", "property": "magnetic ordering temperature, exchange couplings and magnons", "method": {"name": "r²SCAN+U+rVV10 (U = 2.3 eV on Co) fit to collinear orders' energies, with a classical Monte Carlo", "program": "The DFT code and UppASD 6.0.2", "known_error": "On oxides and fluorides with a U it was mostly too low, and came within a quarter of the measured ordering temperature for 7 of 9 in our first test but only 1 of 11 in a second, where it gave 0.1 to 2 times the measured one, and it was far too high for a ferromagnetic iodide."}, "notes": ["These values belong to the calculated collinear order, which may well not be the real one, and another order would have others.", "The couplings are from the energies of collinear orders, with the relaxed crystal held. 18 runs were made, in cells of up to 36 atoms. The k-meshes have 24 to 45 points.", "The magnons are from linear spin-wave theory without anisotropy.", "The Curie–Weiss temperature is much rougher than an ordering temperature, and can have the wrong sign where couplings compete.", "A coupling's neighbours are the number of such pairs that an atom of its first site has, on average.", "With a U the couplings and magnons may still be too strong. Classical spins order too low, which can hide that in the temperature.", "The remaining notes are on the crystal's structure and ground state.", "The crystal's structure is within 0.1 Å of space group P312.", "r²SCAN+U+rVV10 can choose the wrong magnetic order, or give one to a crystal that really has none.", "With a U, an order of the d orbitals can distort a crystal far more than it really does."], "caution": "The crystal's structure or ground state is in some doubt; see the notes after the results.", "values": {"neel_temperature_K": 6.4, "mean_field_temperature_K": 17, "curie_weiss_temperature_K": -4.4, "model_keeps_the_order": true, "magnon_bandwidth_meV": 7.1, "fastest_magnon_speed_km_per_s": 1.4, "slowest_magnon_speed_km_per_s": 0.39, "mean_spins_with_what_they_induce_μB": {"Co": 3.0, "Ru": 1.0}, "chief_couplings": [{"pair": "Co–Ru", "distance_Å": 3.58, "neighbours": 2, "spins": "parallel", "J_meV": 0.76}, {"pair": "Co–Ru", "distance_Å": 3.61, "neighbours": 1, "spins": "opposed", "J_meV": -2.76}, {"pair": "Co–Ru", "distance_Å": 7.14, "neighbours": 1, "spins": "opposed", "J_meV": -0.16}, {"pair": "Co–Ru", "distance_Å": 7.19, "neighbours": 2, "spins": "opposed", "J_meV": 0.02}, {"pair": "Ru–Ru", "distance_Å": 6.21, "neighbours": 4, "spins": "opposed", "J_meV": 0.21}, {"pair": "Ru–Ru", "distance_Å": 6.87, "neighbours": 2, "spins": "opposed", "J_meV": -0.06}, {"pair": "Co–Co", "distance_Å": 6.21, "neighbours": 4, "spins": "opposed", "J_meV": -0.14}, {"pair": "Co–Co", "distance_Å": 6.21, "neighbours": 2, "spins": "parallel", "J_meV": 0.05}]}, "structure": {"cell": {"a": 6.223, "b": 10.75, "c": 6.866, "beta": 90.53}, "sites": [["K", "2a", 0, 0, 0], ["Co", "2b", 0, 0.6691, 0.5], ["Ru", "2b", 0, 0.3331, 0.5], ["Cl", "4c", 0.1285, 0.4974, 0.7019], ["Cl", "4c", 0.1745, 0.1875, 0.6998], ["Cl", "4c", 0.1877, 0.8215, 0.6981]], "relaxed_in": "r²SCAN+U+rVV10 (U = 2.3 eV on Co)", "starting_structure": "a calculated one from the Alexandria database"}, "ground_state": {"method": "r²SCAN+U+rVV10", "program": "dft", "energy_above_hull_meV_per_atom": 34, "magnetic_order": "antiferromagnetic", "kind_of_order_is_decided_in_this_method": false}, "notes_on_the_results": {"notes": ["They are fitted to E = −Σ J e·e over pairs of unit vectors, so a positive J favours parallel spins. There are 10 couplings, out to 7.2 Å, which take in those of longer bonds. Of the couplings, 2 are too small to tell from none, and taken as none. The fit misses the energies by 0.02 meV per spin, where those energies span 4.5 meV per spin.", "All of one atom's couplings add up to: Co +5.05, Ru +3.68 meV. In such a sum each counts as positive where it favours this order. In the model, parallel spins lie 2.8 meV per spin above this order, with the structure held.", "In the model this order is stable against every small turn, so no spiral, canting or other order lies lower.", "With the same couplings, quantum spins that all had one S would have mean-field and Curie–Weiss temperatures (S + 1)/S times as large as these classical ones. But the model's moments differ in size, and if the real spins do too, no such factor holds.", "The remaining notes are on the crystal's structure and ground state.", "The crystal's relaxation began in space group P312 with 9 atoms in the primitive cell, and didn't keep that symmetry.", "The magnetic order is undecided, since the lowest states are too close to rank with confidence.", "The gap depends on the order: in r²SCAN+U+rVV10 and on the same k-points, another state, with a net moment of 2.0 μB per formula unit, has a gap that is 0.12 eV narrower.", "The crystal has moments on Ru, which has no U, and in our tests on such compounds the gap in r²SCAN+U+rVV10 was typically a third of HSE06's.", "The ground state leaves out spin–orbit coupling, which is strong on Ru, and can change or remove the moments, and with them the order and any gap."]}, "run_times": {"this_property": ["r²SCAN+U+rVV10 single point, 18 runs (spin-polarised): from 29 s (18 atoms, 45 k-points) to 7.0 min (36 atoms, 24 k-points) on 16 vCPUs (Intel Xeon), summing to 44 min.", "UppASD, classical Heisenberg Monte Carlo temperature scan with the model's ground state and spin waves (4 spins and 24 couplings per cell, supercells of some thousands of spins): 15 s on 16 vCPUs (Intel Xeon).", "Together these used 12 vCPU-hours."]}}